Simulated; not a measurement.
{"material": "amorphous Fe₇₂B₁₉Ta₉", "nominal_atomic_percent": {"B": 19.0, "Fe": 72.0, "Ta": 9.0}, "how_its_cells_were_made": "The learned potential PET-OMat-S 1.0 cooled 4 melts of about 100 atoms (starting temperature 3700 to 4000 K) at 100 to 110 K/ps, with its pressure corrected to DFT's, to 45% of their starting temperature, and then to 300 K in a few ps. VASP, in r²SCAN at one k-point, with collinear spin from a ferromagnetic start, then relaxed each glass's atoms and volume at 0 K. So fast a quench leaves more disorder than a real glass has, and the composition may really crystallise or unmix.", "cell": "Number 4 of 4. One cell's values scatter about the glass's.", "atoms_in_the_cell": {"B": 19, "Fe": 72, "Ta": 9}, "structure": {"method": "A learned potential's quench, relaxed in r²SCAN by VASP.", "cubic_cell_side_angstrom": 10.363, "positions_angstrom": {"B": [[2.72, 4.17, 10.28], [6.8, 2.38, 3.12], [7.45, 9.63, 2.04], [3.52, 1.78, 8.9], [6.16, 8.66, 2.65], [0.53, 8.06, 4.08], [7.26, 1.45, 6.81], [1.41, 6.37, 7.56], [3.07, 3.65, 2.78], [6.6, 5.57, 6.45], [8.15, 1.58, 0.3], [5.19, 7.41, 9.83], [4.1, 1.16, 6.14], [1.69, 7.21, 0.43], [1.82, 1.01, 1.33], [10.28, 4.57, 1.97], [0.19, 9.91, 9.58], [0.58, 0.38, 2.56], [9.45, 3.32, 8.71]], "Fe": [[3.4, 2.97, 4.81], [4.23, 5.35, 3.68], [5.99, 10.28, 6.0], [4.56, 8.36, 3.82], [4.83, 0.47, 9.65], [4.74, 3.6, 9.29], [6.13, 0.43, 3.27], [3.18, 10.15, 7.79], [2.28, 5.45, 1.77], [8.48, 1.02, 2.39], [5.77, 2.16, 5.11], [9.59, 9.08, 2.6], [2.87, 7.74, 2.01], [9.17, 7.99, 5.11], [4.79, 6.72, 5.77], [1.38, 8.19, 8.88], [5.19, 8.77, 8.18], [3.29, 7.31, 7.59], [6.14, 5.66, 0.04], [5.04, 7.09, 1.72], [6.76, 3.38, 0.75], [9.39, 3.92, 4.81], [6.48, 5.2, 2.38], [7.59, 9.32, 4.2], [7.3, 2.53, 8.86], [9.35, 3.22, 0.42], [7.68, 7.52, 1.8], [0.41, 6.25, 5.23], [7.47, 3.52, 6.63], [6.31, 1.05, 0.98], [7.29, 7.73, 9.33], [2.18, 0.6, 5.62], [8.8, 5.91, 3.39], [9.38, 2.08, 6.85], [8.1, 1.71, 4.69], [3.48, 8.59, 10.08], [10.25, 0.97, 0.74], [2.74, 4.72, 8.23], [2.48, 7.05, 4.29], [1.45, 3.26, 1.38], [9.25, 1.16, 8.95], [5.32, 1.72, 7.65], [0.71, 0.39, 7.52], [3.75, 9.0, 5.84], [9.24, 9.05, 8.22], [1.99, 9.44, 3.61], [2.68, 2.5, 7.12], [9.76, 6.85, 7.68], [4.08, 0.48, 4.24], [5.41, 6.14, 8.16], [6.03, 9.04, 0.45], [2.21, 1.68, 3.21], [0.44, 6.89, 2.36], [8.58, 10.19, 6.35], [2.23, 0.28, 9.83], [8.32, 3.65, 2.69], [2.58, 5.23, 5.93], [10.29, 2.42, 3.02], [0.92, 2.5, 5.38], [8.42, 9.8, 0.26], [3.48, 6.14, 10.09], [6.63, 6.97, 4.14], [1.17, 9.25, 1.08], [4.42, 4.39, 1.28], [1.37, 4.42, 3.78], [4.79, 2.46, 2.75], [7.05, 10.29, 8.51], [10.22, 0.19, 4.56], [6.73, 4.33, 4.53], [8.49, 5.78, 5.88], [3.49, 2.17, 0.66], [8.57, 5.46, 0.94]], "Ta": [[1.14, 8.55, 6.3], [4.83, 4.15, 6.63], [0.23, 4.41, 7.08], [3.9, 10.16, 1.79], [0.63, 5.28, 9.9], [7.18, 7.82, 6.77], [9.69, 7.66, 0.01], [1.27, 2.55, 9.24], [8.01, 5.19, 8.64]]}}, "density": {"method": "The volume that VASP's r²SCAN gave after the learned potential's quench.", "known_error": "Against 31 measured amorphous metals it was 3% high on average, and its root-mean-square error in a change was 9%.", "g_per_cm3": 8.74}}